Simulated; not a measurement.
{"formula": "MgMnPd2", "space_group": "P4/mmm", "property": "magnetic ground state among collinear orders", "method": {"name": "r²SCAN", "program": "dft", "known_error": "On metals of V to Ni other than oxides and halides in our tests, it told rightly whether a magnet has a net moment or is an antiferromagnet in 82 of 96, made strong magnets' net moments 14% too large on average, and gave moments to 13 of 22 that have no magnetic order. Its competing phases and elements may have used any of our builds. Put on one zero, their energies agreed within 0.13 meV per atom in nine of ten, but about one magnetic run in fifty ended in another state."}, "notes": ["The moments are spins alone, and a site's is that within a sphere whose radius is about 0.4 of its atom's shortest bond.", "Moments that are too large can reverse the polarisation's sign, as they do in iron.", "In our tests r²SCAN made most magnetic metals' net moments too large, a few by over half. A weak moment can be several times too large, and even a large one may not be real."], "caution": "Some of these results are doubtful; see the notes after them.", "structure": {"cell": {"a": 4.228, "c": 3.426}, "sites": [["Mg", "1a", 0, 0, 0], ["Mn", "1c", 0.5, 0.5, 0], ["Pd", "2e", 0, 0.5, 0.5]], "relaxed_in": "r²SCAN", "starting_structure": "a calculated one from the Open Quantum Materials Database"}, "values": {"magnetic_order": "ferromagnetic", "kind_of_order_is_decided_in_this_method": true, "net_moment_μB_per_formula_unit": 4.67, "magnetisation_T": 0.89, "site_moments_μB": {"Mg": -0.03, "Mn": 4.22, "Pd": 0.2}, "spin_polarisation_at_fermi_level_percent": -28, "list_of_orders": [{"order": "parallel spins", "energy_meV_per_magnetic_atom": 0}, {"order": "spins opposed in none of the Mn–Mn pairs at 3.42 Å and 1/4 at 4.23 Å", "energy_meV_per_magnetic_atom": 8.6}, {"order": "spins opposed in none of the Mn–Mn pairs at 3.42 Å and all at 4.23 Å", "energy_meV_per_magnetic_atom": 12.4}, {"order": "spins opposed in none of the Mn–Mn pairs at 3.42 Å and half at 4.23 Å", "energy_meV_per_magnetic_atom": 14.7}, {"order": "spins opposed in all of the Mn–Mn pairs at 3.42 Å and none at 4.23 Å", "energy_meV_per_magnetic_atom": 29}]}, "ground_state": {"method": "r²SCAN", "program": "dft", "energy_above_hull_meV_per_atom": 34}, "notes_on_the_results": {"notes": ["By their coarse meshes of k-points, the list's energies can be several meV off.", "The polarisation is averaged over about 0.1 eV, and is negative since it favours the minority spin.", "This is the lowest state found from ten collinear starts. The list's distances and energies, per Mn, are from rougher runs with fewer k-points, on the structure relaxed from parallel spins. With the full k-points, and relaxed only where that promised a gain, the best other state of short period (spins opposed in none of the pairs at 3.42 Å and all at 4.23 Å) lies 13.2 meV per Mn higher. An order that turns over less often, as with two layers up and two down, or unevenly, as with one spin in four, lies closer to parallel spins, at +12.0 meV per Mn with the full k-points, but isn't counted as the best other state. The list leaves out further states, from +24 up."]}}